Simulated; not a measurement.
{"formula": "Ge", "space_group": "Fd-3m", "property": "dielectric response", "method": {"name": "r²SCAN perturbation theory, at 0 K", "program": "dft", "known_error": "In our tests against measurements, in r²SCAN, electronic permittivities of main-group and closed-shell compounds were typically 4% too high (65 crystals), and static ones under 20 were 4% off (85, mostly measured at room temperature)."}, "notes": ["In our tests on crystals that have gaps under 1.5 eV and no Pb or Bi, the electronic permittivity was up to 40% off.", "The indices and the reflectance, at normal incidence, hold well below the gap and above the vibrations, and the polarisability is by Clausius and Mossotti's relation.", "Tensors have x along a and y in the plane of a and b, and a Born tensor is that of the atom at its site's listed position, with a row for each direction of the field. An element's sites are numbered in the structure's order.", "The listed frequencies are harmonic, at Γ and transverse, with each degenerate set given once. Stability away from Γ wasn't calculated."], "caution": "Some of these results are doubtful; see the notes after them.", "structure": {"origin_choice": 2, "cell": {"a": 15.249}, "sites": [["Ge", "8a", 0.125, 0.125, 0.125], ["Ge", "32e", 0.2169, 0.2169, 0.2169], ["Ge", "96g", 0.0674, 0.0674, 0.3704]], "relaxed_in": "r²SCAN", "starting_structure": "a calculated one from the Materials Project"}, "values": {"static_permittivity": 11.6, "electronic_permittivity": 11.6, "ionic_permittivity": 0.01, "refractive_index": 3.4, "principal_refractive_indices": [3.401, 3.401, 3.401], "birefringence": 0.0, "reflectance_below_the_gap": 0.298, "electronic_polarisability_Å3_per_formula_unit": 4.85, "static_permittivity_tensor": [[11.6, 0, 0], [0, 11.6, 0], [0, 0, 11.6]], "electronic_permittivity_tensor": [[11.6, 0, 0], [0, 11.6, 0], [0, 0, 11.6]], "born_charges_e": [{"site": "Ge1", "mean": -0.06}, {"site": "Ge2", "mean": -0.14, "tensor": [[-0.14, 0.03, 0.03], [0.03, -0.14, 0.03], [0.03, 0.03, -0.14]]}, {"site": "Ge3", "mean": 0.05, "tensor": [[0.08, -0.09, 0.01], [-0.09, 0.08, 0.01], [-0.03, -0.03, 0]]}], "infrared_active_frequencies_cm-1": [98, 106, 156, 222, 246, 270, 281], "permittivity_that_each_adds": [0.0, 0.0, 0.01, 0.0, 0.0, 0.0, 0.0], "other_optical_frequencies_cm-1": [70, 77, 78, 88, 88, 95, 98, 100, 100, 104, 159, 166, 173, 187, 191, 208, 215, 230, 233, 233, 241, 244, 261, 268, 268, 272, 273, 275, 278, 280, 281, 284, 285, 287], "highest_polar_longitudinal_frequency_cm-1": 281}, "measured": ["Measured on Ge (diamond, Fd-3m): electronic permittivity 16 (298 K).", "Measured on Ge (diamond type, Fd-3m): highest zone-centre phonon 301 cm⁻¹ (Raman scattering).", "Measured on Ge (diamond cubic, Fd-3m): highest zone-centre phonon 300.5 cm⁻¹ (300 K, micro-Raman spectroscopy).", "Measured on Ge (diamond, Fd-3m): refractive index 4 (298 K).", "Measured on Ge (phase not stated): static permittivity 16 (at 35 GHz).", "Measured on Ge (diamond, Fd-3m): static permittivity 16.3 (300 K).", "Measured on Ge (phase not stated): static permittivity 16 (at 0.1 GHz).", "Measured on Ge (diamond, Fd-3m): zone-centre LO phonon 9.02 THz.", "Measured on Ge (diamond, Fd-3m): zone-centre LO phonon 301 cm⁻¹ (298 K)."], "ground_state": {"method": "r²SCAN", "program": "dft", "energy_above_hull_meV_per_atom": 45, "magnetic_order": "none"}, "notes_on_the_results": {"notes": ["The k-mesh may be coarse for the vibrations. It wasn't refined further, since a small error in their forces would change the static permittivity by under 4%.", "The least direct gap is only 1.06 eV in r²SCAN, whose gaps are usually too narrow, so the electronic permittivity and the figures that follow from it may be too large. In our tests r²SCAN's ε∞ was 7% above measurement in GaAs, but 29% in Cu₂O, whose band edge has d states.", "The structure's symmetry forbids piezoelectricity.", "The remaining notes are on the crystal's structure and ground state.", "Another structure of this formula, a measured one (COD 9011999) in space group Fd-3m too but with its atoms arranged differently, lies 44 meV per atom below the crystal.", "At its size, the gap in r²SCAN is typically 20 to 40% too narrow, by our tests, and can be under half the real one."]}, "run_times": {"this_property": ["r²SCAN DFPT Γ-point phonons, permittivity and Born charges with their ground state (34 atoms, 3×3×3 k-mesh, 4×4×4 k-mesh for the density and further k-points of its own for the field's response): 4.8 min on 16 vCPUs (AMD EPYC)."]}}